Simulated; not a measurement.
{"formula": "SrFeOSe", "space_group": "Pnma", "property": "Bader charges", "method": {"name": "r²SCAN, with Bader's analysis of the density", "program": "our DFT code", "known_error": "In our tests on over 100 crystals, our DFT code's and VASP's mean charges of an element differed by 0.01 e in the median, and by about 0.3 e at most, in perchlorates, where our DFT code's match a calculation with all the electrons."}, "notes": ["A Bader charge is not an oxidation state: in a salt it's usually smaller, and in an alloy it also counts how the atoms share the space.", "Our own script averages the atoms' charges, and gives any maximum of the density on a bond between two like atoms of a non-metal or metalloid to those atoms.", "The remaining notes are on the crystal's structure and ground state.", "r²SCAN can choose the wrong magnetic order, or give one to a crystal that really has none.", "r²SCAN puts the magnetic metals Cr, Fe and Co too low in energy beside many of their compounds, so this crystal's energy above the hull may be too high."], "caution": "The crystal's structure or ground state is in some doubt; see the notes after the results.", "values": {"mean_charges_e": {"Sr": 1.55, "Fe": 1.13, "O": -1.36, "Se": -1.32}, "mean_basin_volumes_Å3": {"Sr": 18.5, "Fe": 13.7, "O": 15.4, "Se": 35.8}}, "structure": {"cell": {"a": 6.147, "b": 4.152, "c": 13.07}, "sites": [["Sr", "4c", 0.2445, 0.25, 0.0878], ["Fe", "4c", 0.1358, 0.25, 0.7974], ["O", "4c", 0.3293, 0.25, 0.6849], ["Se", "4c", 0.2438, 0.25, 0.401]], "relaxed_in": "r²SCAN", "starting_structure": "a calculated one from the Open Quantum Materials Database"}, "ground_state": {"method": "r²SCAN", "program": "our DFT code", "energy_above_hull_meV_per_atom": 77, "magnetic_order": "antiferromagnetic"}, "notes_on_the_results": {"notes": ["The remaining notes are on the crystal's structure and ground state.", "Without a U, the gap in r²SCAN of a compound with moments on an open d shell can be several times too narrow."]}, "run_times": {"this_property": ["Our DFT code, r²SCAN single point with Bader charges (16 atoms, 120 k-points, spin-polarised): 48 s on 16 vCPUs (AMD EPYC)."]}}